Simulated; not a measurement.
{"fragment": "SiH2Cl", "formula": "SiH2Cl", "face": "TaSi₂(10-12)", "about": "Part of a network of reactions for the thermal atomic layer deposition of TaSi2 on itself. The slab was cut from the crystal at rev-vdW-DF2's lattice (a = 4.800, c = 6.586 Å), and is 7.6 Å thick, with its lowest 52% of atoms held and Si outermost. In rev-vdW-DF2 it had the lowest surface energy of 24 endings of 6 low-index faces that aren't polar, each in its smallest cell, at chemical potentials midway between those of the film's equilibria with its two neighbouring solids. In rev-vdW-DF2's tests of this slab with Cl, CO and an adatom, a finer k-mesh than the energies' moved an energy of adsorption by up to 0.009 eV (0.6%), a wider cell (where the site was the same) by 0.01 eV (0.7%), and more held layers by 0.06 eV (3.8%), where the percentages are of those energies' mean size.", "method": "Plane-wave PAW DFT. rev-vdW-DF2 made the structures and vibrations, from starts that learned potentials proposed, and r²SCAN+rVV10, optB88-vdW and RPBE are single points on those structures. optB88-vdW is close kin to rev-vdW-DF2, so their agreement shows little, and RPBE has no dispersion, so it binds large fragments too weakly. A star marks what is adsorbed. Each fragment is alone in its cell on a clean face, where a film that grows is crowded and rough. Energies are electronic, with no zero-point energy unless they say so. The slab is Ta27Si60, with its lowest 45 atoms held, in a cell of 1.53 nm² by 22.5 Å, with a dipole correction. Its k-mesh is 2×2 shifted for structures and 3×3 shifted for energies, which are extrapolated from a Gaussian smearing of 0.2 eV. Each energy had a search for lower electronic states. rev-vdW-DF2's also tested for a magnet, and the other methods have spin only where it found one. Free molecules and solids were relaxed in rev-vdW-DF2 too, in cells and meshes of their own, and each method has one cutoff for them and the slab. Atoms count as bonded within 1.22 times the sum of their covalent radii plus 0.1 Å, and hollows of different stacking aren't told apart. Wavenumbers are with the slab held still, so by the reduced mass the stretch of a bond to one of its atoms is too low, by up to about half where that atom is much the lighter.", "search": "The learned potential PET-MAD relaxed 40 starts, which were made by docking it at random sites. It then tried 16 changes to the lowest. Another learned potential relaxed 96 more starts. DFT relaxed 5 of the proposed structures.", "known_errors": ["Against 9 binding energies of H, O and small molecules on Ru, Rh and Ir, derived from measurements, the mean absolute error was 0.33 eV (29% of the mean size) in rev-vdW-DF2, 0.49 (43%) in r²SCAN+rVV10, 0.33 (29%) in optB88-vdW and 0.29 (25%) in RPBE. In rev-vdW-DF2, all of them were too strong. RPBE's error is mostly that of NH₃ and two alkanes, which it binds too weakly or not at all. In rev-vdW-DF2, 7 differences between them of over 0.2 eV (0.61 on average) were 25% off, and 100% had the right sign. So rev-vdW-DF2 missed our pass mark (0.2 eV and 25%, with differences under 50% off and 85% right in sign). Trends between faces are barely tested. No measured case had a halogen, a precursor or a large ligand, or was on Mo or a compound.", "A random 75 early fragments were searched again, about three times as hard and from another seed. In rev-vdW-DF2 that found a state over 0.1 eV lower (3% of a mean formation energy) in 6 of them, by at most 0.8 eV. The larger ones among them had had about 50 to 65 starts on PET-MAD, where later ones have 112."], "first_starts_that_became_something_else_on_PET-MAD": {"SiH2* + Cl*": 2}, "formation_energy_eV": {"reaction": "SiH4(g) + HCl(g) → SiH2Cl* + 1.5 H2(g)", "rev-vdW-DF2": -1.77, "r²SCAN+rVV10": -1.87, "optB88-vdW": -1.58, "RPBE": -0.99, "range": "0.88 eV, 57% of their mean size (0.29 eV without RPBE)", "signs": "agree"}, "in_rev-vdW-DF2": {"bonded": "Si to 2 Si and 2 Ta; H to 1 Ta (×2)", "bonds_to_the_slab_Å": {"Si1–Si(s)": [2.44, 2.52], "Si1–Ta(s)": [2.61, 2.67], "H2–Ta(s)": [1.89], "H3–Ta(s)": [1.86]}, "own_bonds_Å": {"Si1–H2": 1.76, "Si1–H3": 1.76, "Si1–Cl4": 2.08}, "bader_charge_e": -0.6, "bader_charges_e": {"Si1": 1.13, "H2": -0.51, "H3": -0.5, "Cl4": -0.72}, "work_function_eV": {"clean": 4.94, "with_it": 5.04}, "d_band_centre_of_the_bonded_atoms_when_clean_eV": 0.59, "largest_move_of_a_slab_atom_Å": 0.16, "wavenumbers_cm-1": "74 84 181 240 279 520 547 590 925 1015 1473 1543", "poses_and_their_eV_above_it_on_the_structures_mesh": [["Si to 2 Si and 2 Ta; H to 1 Ta (×2)", 0.0], ["Si to 1 Si and 1 Ta; H to 1 Ta", 0.05], ["Si to 1 Si and 1 Ta; H to 1 Ta", 0.11], ["Si to 2 Si and 2 Ta; H to 1 Ta (×2)", 0.15], ["Si to 1 Si and 2 Ta; H to 1 Ta", 0.19]], "structure_Å": "Si1 0.00 0.00 0.47; H2 0.63 -1.64 0.65; H3 -1.61 -0.71 0.40; Cl4 -0.25 0.21 2.53; Ta(s) -1.79 -0.50 -1.44; Ta(s) 1.19 -1.66 -1.16; Si(s) -0.91 2.06 -0.64; Si(s) 2.09 0.92 -0.38"}, "run_times": ["a search for a fragment's poses with the learned potential PET-MAD (91 atoms): 134 s on 16 vCPUs (AMD EPYC).", "relaxations with a learned potential, and not DFT (91 atoms): 16 s on one shared H100.", "rev-vdW-DF2 relaxation of a slab, 6 runs (87 to 91 atoms): 36 to 160 s each on 16 vCPUs (AMD EPYC).", "rev-vdW-DF2 single point on a slab, with a search for lower electronic states, 4 runs (87 to 91 atoms): 24 to 368 s each on 16 vCPUs (AMD EPYC).", "r²SCAN+rVV10 single point on a slab, with a search for lower electronic states, 2 runs (87 to 91 atoms): 109 to 258 s each on 16 vCPUs (AMD EPYC).", "optB88-vdW single point on a slab, with a search for lower electronic states, 2 runs (87 to 91 atoms): 45 to 90 s each on 16 vCPUs (AMD EPYC).", "RPBE single point on a slab, with a search for lower electronic states, 2 runs (87 to 91 atoms): 39 to 70 s each on 16 vCPUs (AMD EPYC).", "rev-vdW-DF2 force constants of an adsorbate by finite differences in the DFT code (91 atoms): 587 s on 16 vCPUs (AMD EPYC)."]}